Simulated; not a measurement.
{"formula": "YbTe", "space_group": "Fm-3m", "property": "an insulator's band gap by Slater's half-occupation idea, a semilocal stand-in for GW", "method": {"name": "the DFT-1/2 method, starting from the crystal as relaxed in r²SCAN+rVV10", "program": "VASP 6.6.1; Quantum ESPRESSO 7.5 for the free atoms' tabulated potentials", "run_in": "PBEsol-1/2", "in_general": "Ferreira, Marques and Teles's method (2008) adds to PBEsol the change in an atom's potential on losing half an electron, cut off to give the widest gap. It is self-consistent, without spin–orbit coupling. Against Tran and Blaha's measured gaps (2017), ours average 0.3 eV too wide for 32 semiconductors (at worst 1.0), and too narrow for five wide-gap oxides (0.5), seven wide-gap halides (1.0), and copper(I) oxide and halides (0.9). Quantum ESPRESSO's atomic code gives that change in the potential, and VASP the levels. Our own scripts trim the change, add it to the PAW data, choose the shells and radii, and find the band edges.", "caveats": ["In our one comparison with measurement for a top that lies on f orbitals, the gap came out about 0.9 eV too narrow.", "Its base functional and its rule for d shells were kept here partly because the alternatives overshot measured gaps further, and this crystal may have been among those compared."]}, "caution": "Some of these results are doubtful; see the notes after them.", "structure": {"cell": {"a": 6.226}, "sites": [["Yb", "4a", 0, 0, 0], ["Te", "4b", 0.5, 0.5, 0.5]], "relaxed_in": "r²SCAN+rVV10", "starting_structure": "a measured one from the Crystallography Open Database"}, "values": {"band_gap_in_PBEsol-1/2_in_eV": 0.95, "excess_of_the_least_direct_gap_over_the_band_gap_in_PBEsol-1/2_in_eV": 0.24}, "notes_on_the_results": {"notes": ["Band gap in PBEsol-1/2, by VASP, on the structure that r²SCAN+rVV10 gave: 0.95 eV, indirect, from Γ to X. The least direct gap is 1.19 eV, at X. The crystal's ground state gave it no gap, and this method can open one in a real semimetal too, since it overshoots most semiconductors' gaps and leaves out spin–orbit coupling. In our tests it gave two of four real semimetals about 0.6 eV.", "In plain PBEsol, the valence top's projection on the atoms' orbitals is 90% Yb f and 10% Te p. Te 5p came to hold a quarter of it once another shell had been corrected. Half an electron was taken from each of Yb 4f and Te 5p.", "The radii were scanned on a coarser k-mesh, where plain PBEsol gives no gap, and its bands overlap by at least 0.20 eV. With Yb 4f's potential cut off at 1.31, 1.53 and 1.79 Å, the gap is 0.81, 0.87 and 0.75 eV, against 0.00 without it, so 1.49 Å was taken, at the peak of a curve through those. With Te 5p's potential cut off at 1.55, 1.81 and 2.12 Å, the gap is 0.82, 0.94 and 0.87 eV, against 0.20 without it, so 1.85 Å was taken, at the peak of a curve through those.", "With the correction, the projection is 84% Yb f and 15% Te p at the valence top, and 85% Yb d and 15% Te d at the conduction bottom. In our one comparison with measurement for a top that lies on f orbitals, the gap came out about 0.9 eV too narrow.", "Band gap in r²SCAN+rVV10 itself, by our DFT code in the ground state: none, as the valence and conduction bands overlap, by at least 0.17 eV."], "on_the_method": {"caveats": ["The crystal's ground state gave it no gap, and this method can open one in a real semimetal too, since it overshoots most semiconductors' gaps and leaves out spin–orbit coupling. In our tests it gave two of four real semimetals about 0.6 eV."]}}, "run_times": {"this_calculation": ["VASP, PBEsol-1/2 ground state and band-edge search, with the coarser runs that choose the correction (2 atoms, 7×7×7 k-mesh): 1.7 min on 16 vCPUs (Intel Xeon)."]}}